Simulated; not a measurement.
{"formula": "Ba3Au2Zn2Sb4", "space_group": "P-3m1", "property": "Mössbauer parameters", "of": {"nucleus": "121Sb"}, "method": {"name": "r²SCAN+rVV10", "program": "dft", "known_error": "In our tests its isomer shifts missed 16 measured ones by 0.5 mm/s on average, and its quadrupole couplings missed 83 measured ones of various elements, three of them Sb's, by 10% in the median."}, "notes": ["The parameters are for atoms at rest. Velocities are for the γ ray of 37.13 keV. The coupling is eQVzz, for the ground level's tabulated quadrupole moment Q of −543 mb (Stone, IAEA, INDC(NDS)-0833, 2021). A site's number counts its element's sites in the structure's order.", "The isomer shift is against InSb, from the density at the nucleus by a straight line that is fitted to the measured shifts of 16 sites. In our tests that line put InSb itself at +0.47 mm/s, and not at zero. How well it ranks similar crystals hasn't been tested.", "Spin–orbit coupling is left out, which can move the gradients at and beside Au and Sb. In our tests it moved some heavy elements' by next to nothing, and Bi's in Bi₂Se₃ by over half."], "caution": "The crystal's structure or ground state is in some doubt; see the notes after the results.", "values": {"sites": {"Sb1": {"isomer_shift_mm_per_s": 0.88, "quadrupole_coupling_mm_per_s": 4.98, "Vzz_1e21_V_per_m2": -11.4, "asymmetry": 0, "Vzz_axis": "along c (towards a neighbouring Zn)"}, "Sb2": {"isomer_shift_mm_per_s": 1.22, "quadrupole_coupling_mm_per_s": 10.03, "Vzz_1e21_V_per_m2": -22.9, "asymmetry": 0, "Vzz_axis": "along c"}}, "mean_isomer_shift_mm_per_s": 1.05}, "structure": {"cell": {"a": 4.702, "c": 17.201}, "sites": [["Ba", "1a", 0, 0, 0], ["Ba", "2c", 0, 0, 0.2748], ["Au", "2d", "1/3", "2/3", 0.1382], ["Zn", "2d", "1/3", "2/3", 0.5619], ["Sb", "2d", "1/3", "2/3", 0.4016], ["Sb", "2d", "1/3", "2/3", 0.8634]], "relaxed_in": "r²SCAN+rVV10", "starting_structure": "a calculated one, made by putting other elements into a structure from the Materials Project or the Crystallography Open Database and relaxing it with the learned potential PET-OMat"}, "ground_state": {"method": "r²SCAN+rVV10", "program": "dft", "energy_above_hull_meV_per_atom": 33, "magnetic_order": "none"}, "notes_on_the_results": {"notes": ["By Löwdin's projections, Sb1's valence shell holds 1.68 s and 4.32 p electrons, of which the p orbital along the axis of Vzz holds 1.50 electrons, and the two across it 1.41 each on average; Sb2's valence shell holds 1.56 s and 3.91 p electrons, of which the p orbital along the axis of Vzz holds 1.44 electrons, and the two across it 1.24 each on average. These counts move charge from anions to cations, so they compare only between sites with like neighbours, and to about 0.03 electron. In our tests such counts followed large changes of a gradient, but not always those of about 10%. In a few test crystals an s electron was worth about −19 mm/s of shift, and a p electron +1.", "The remaining notes are on the crystal's structure and ground state.", "The ground state's bands, in r²SCAN+rVV10, touch or overlap only slightly, and that functional can close a real gap."]}, "run_times": {"this_property": ["r²SCAN+rVV10 single point with electric field gradients, 2 runs (11 atoms): 11 s (324 k-points) and 17 s (784 k-points) on 16 vCPUs (AMD EPYC).", "r²SCAN+rVV10 single point (11 atoms, 324 k-points): 17 s on 16 vCPUs (AMD EPYC).", "Together these used 12 vCPU-minutes."]}}